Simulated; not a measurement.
{"formula": "ScNbO4", "space_group": "C2/m", "property": "elastic stiffness", "method": {"name": "r²SCAN, from the stresses under strains of about 1% with the atoms relaxed, at 0 K", "program": "dft", "known_error": "In our tests of r²SCAN on semiconductors and insulators without moments, the bulk modulus was typically 6% from the measured one (167 crystals), and the shear modulus 4%, mostly too high (57)."}, "notes": ["The constants are the independent ones, in Voigt's notation, with x along a and y in the plane of a and b.", "The first three moduli are a polycrystal's, as Hill's means of Reuss's and Voigt's bounds, and they give the sound speeds and the Debye temperature. The hydrostatic bulk modulus is a single crystal's, in the limit of zero pressure. The minimum conductivity is Cahill's estimate of what vibrations alone would carry in the same solid fully disordered, at high temperature, and isn't the crystal's.", "An elastically stable crystal can still have unstable vibrations.", "The remaining notes are on the crystal's structure and ground state.", "In a wide-gap oxide of Ti, V, Nb, Ta, Mo or W, the gap in r²SCAN is typically 0 to 15% below the measured edge of absorption, by our tests."], "values": {"bulk_modulus_GPa": 166, "shear_modulus_GPa": 54.3, "young_modulus_GPa": 147, "poisson_ratio": 0.35, "elastically_stable": true, "elastic_constants_GPa": {"C11": 258, "C12": 128, "C13": 101, "C22": 324, "C23": 81.5, "C33": 299, "C44": 30.6, "C55": 37.5, "C66": 44.7, "C15": 0.3, "C25": -1.7, "C35": 11.4, "C46": 0.2}, "density_g_per_cm3": 4.08, "hydrostatic_bulk_modulus_GPa": 166, "bulk_modulus_bounds_GPa": [166, 167], "shear_modulus_bounds_GPa": [47.9, 60.6], "universal_anisotropy_index": 1.3, "bulk_over_shear_modulus": 3.06, "young_moduli_along_x_y_z_GPa": [191, 256, 252], "linear_compressibilities_along_x_y_z_per_TPa": [2.2, 1.68, 2.17], "longitudinal_sound_speed_km_per_s": 7.65, "transverse_sound_speed_km_per_s": 3.65, "mean_sound_speed_km_per_s": 4.1, "debye_temperature_K": 511, "minimum_lattice_thermal_conductivity_W_per_m_K": 1.5}, "structure": {"cell": {"a": 12.87, "b": 3.901, "c": 6.855, "beta": 107.11}, "sites": [["Sc", "4i", 0.1982, 0, 0.3022], ["Nb", "4i", 0.1015, 0, 0.7195], ["O", "4i", 0.0517, 0, 0.3658], ["O", "4i", 0.1358, 0, 0.9945], ["O", "4i", 0.25, 0, 0.6445], ["O", "4i", 0.3698, 0, 0.3013]], "relaxed_in": "r²SCAN", "starting_structure": "a calculated one from the Open Quantum Materials Database"}, "ground_state": {"method": "r²SCAN", "program": "dft", "energy_above_hull_meV_per_atom": 21, "magnetic_order": "none"}, "notes_on_the_results": {"notes": ["The remaining notes are on the crystal's structure and ground state.", "The crystal lies 21 meV per atom above another structure of this formula, one from the Materials Project in space group P2/c."]}, "run_times": {"this_property": ["r²SCAN relaxation in a fixed cell for the elastic constants, 9 runs (12 atoms, 120 k-points): from 7 s (2 steps) to 17 s (5 steps) on 16 vCPUs (AMD EPYC), summing to 2.0 min."]}}